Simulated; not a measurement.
{"conductor": "TiSi2 (C54)", "space_group": "Fddd", "boundary": "(131) twin boundary", "disorientation_deg": 67, "guest": "P in place of Si", "series": ["The resistance that guests add to the (131) twin boundary of TiSi2 (C54)", "The resistance that P adds to conductors' grain boundaries"], "method": "Landauer transmission at zero bias between two semi-infinite perfect crystals, from plane-wave PAW DFT in our DFT code, in r²SCAN, PBEsol and LAK (the meta-GGA of Lebeda, Aschebrock and Kümmel), all on one structure. The junction's potential comes from a slab of 132 atoms, with about 15 Å or more of each crystal, k-points that span 38 Å or more, a Gaussian smearing of 0.1 eV and no search for lower electronic states. Each crystal's potential comes from a bulk run of its own. The plane waves fade out smoothly around 360 eV in r²SCAN, 330 eV in PBEsol and 570 eV in LAK. The conductance per area, G, is averaged over the electrons' energies at 300 K, with the atoms at rest, and is summed over 792 inequivalent k-points in r²SCAN, which the program refined. With G₁ and G₂ the perfect crystals' ballistic conductances, the specific resistance is 1/G − (1/G₁ + 1/G₂)/2, a formula that takes the arriving electrons' directions to be randomised. 1 fΩ m² is 10⁻¹⁵ Ω m². Those sizes and methods are of the cell with 2.74 guests per nm². The clean boundary has the same cutoffs, in its own repeat.", "structure_found_by": "The clean boundary is flat, ordered and at 0 K. 1,175 trials on interatomic potentials, ranked by the learned potential PET-MAD, proposed its forms, at the crystal's own composition. r²SCAN relaxed the best in a periodic bicrystal, whose boundaries are about 14 Å apart, and this is the lowest that ended soundly, or the simplest that ties with it. It was then set between two perfect crystals at r²SCAN's lattice, which were held at the offset of that bicrystal's grains, and r²SCAN relaxed the 21 Å between them again, in a slab with about 7 Å or more of each. At 1.37 guests per nm², a learned potential proposed the guest's sites, r²SCAN relaxed 9 of them, and the lowest sound one was taken. Each denser cell starts from that site in a smaller repeat, with no new search, so it needn't be the lowest form at its coverage, and whether it would form wasn't calculated. Every cell was relaxed as a bicrystal with guests at one of its two boundaries, whose grains could part and slide, and then between perfect crystals as the clean one was. The guests are an ordered array, and not a random one. The dilute guest had no moment over 0.1 μB, so no cell has spin.", "tests": "On 15 ordered grain boundaries in 11 conductors, 25 Å of each crystal in the slab changed the resistance by at most 0.5%. Relaxing a region about 10 Å thicker around each of those boundaries changed its resistance by at most 2%. As a second code, SIESTA with TBtrans repeated 200 of our smaller ordered boundaries in PBEsol, on the same structures and by the same formula. Of those, 95 had a guest, and 183 were drawn at random. It gave no result on 2 more. Our DFT code's whole resistance differed from SIESTA's by a median 1.3%, and by at most 20%. In seven null tests, in which the guest was the host's own atom in a shaken supercell, the resistance came within 1.5% of the clean boundary's, and our margin for a real change is twice that. Without the refined run, what the guests add in the main method moved by a median 0.2% of the clean boundary's resistance, and by at most 3%, in 51 cells of 19 cases. A null test at copper's coherent twin was then 3.6% off, so without that run the margin is 7% at a boundary that reflects under a tenth.", "lab_check": "We found no usable measurement of what a known amount of an impurity adds to a boundary's resistance. On elemental metals' clean boundaries this method missed its lab check, as in earlier studies, since real polycrystals resisted up to several times as much.", "the_dilute_site": {"about": "In r²SCAN, PBEsol and RPBE, on r²SCAN's structures, scaled to each method's lattice, at a fixed length and at 0 K. A negative energy favours the boundary over the guest's lowest such site in the bulk. In 20 tests, twice the area moved such an energy by about 0.04 eV on average (3 to 6% of the mean size), and by 0.2 eV at most. The lab check above isn't of these energies.", "sort": "in place of Si", "distance_from_the_boundary's_plane_A": 1.12, "segregation_energy_eV": {"r²SCAN": -0.1, "PBEsol": -0.08, "RPBE": -0.1}}, "by_coverage": [{"guests_per_nm2": 1.37, "guests'_spacing_along_their_rows_and_between_those_A": [8.3, 8.8], "doubts": ["Some of these results are doubtful; see the notes after them."], "results": {"r²SCAN": {"specific_resistance_fOhm_m2": 1.92, "conductance_per_fOhm_m2": 0.2834, "perfect_crystal's_ballistic_conductance_per_fOhm_m2": 0.624, "percent_of_channels_reflected": 54.5, "program's_estimate_of_the_k_sum's_error_in_the_conductance_percent": 0.7}, "PBEsol": {"specific_resistance_fOhm_m2": 1.9, "conductance_per_fOhm_m2": 0.2854, "perfect_crystal's_ballistic_conductance_per_fOhm_m2": 0.623, "percent_of_channels_reflected": 54.2, "program's_estimate_of_the_k_sum's_error_in_the_conductance_percent": 0.7}, "LAK": {"specific_resistance_fOhm_m2": 1.9, "conductance_per_fOhm_m2": 0.286, "perfect_crystal's_ballistic_conductance_per_fOhm_m2": 0.628, "percent_of_channels_reflected": 54.5, "program's_estimate_of_the_k_sum's_error_in_the_conductance_percent": 0.7}}, "clean_boundary's_specific_resistance_fOhm_m2": {"r²SCAN": 1.94, "PBEsol": 1.92, "LAK": 1.91}, "added_resistance_fOhm_m2": {"r²SCAN": -0.02, "PBEsol": -0.02, "LAK": 0.0}, "added_as_percent_of_the_clean": {"r²SCAN": -1, "PBEsol": -1, "LAK": 0}, "agreement": "The change is within our margin of 3% in every method.", "in_r²SCAN": {"guest's_neighbours_within_1.25_times_its_shortest_bonds_A": {"Ti": [2.5, 2.55, 2.57, 2.57, 2.63], "Si": [2.5, 2.51, 2.55, 3.07, 3.09]}, "widening_over_the_clean_boundary_A": 0.01, "grains'_slide_from_the_start_A": 0.08, "largest_change_in_a_distance_under_3.5_A_from_the_start_A": 0.09, "guest's_Bader_charge_e": -1.33}, "notes_on_the_results": {"doubts": ["In r²SCAN and PBEsol and LAK this cell or the clean one lacks the second, refined self-consistent run, so their difference is less sure."]}}, {"guests_per_nm2": 2.74, "guests'_spacing_along_their_rows_and_between_those_A": [4.9, 7.5], "doubts": ["Some of these results are doubtful; see the notes after them."], "results": {"r²SCAN": {"specific_resistance_fOhm_m2": 1.89, "conductance_per_fOhm_m2": 0.2864, "perfect_crystal's_ballistic_conductance_per_fOhm_m2": 0.623, "percent_of_channels_reflected": 54.1, "program's_estimate_of_the_k_sum's_error_in_the_conductance_percent": 0.7}, "PBEsol": {"specific_resistance_fOhm_m2": 1.86, "conductance_per_fOhm_m2": 0.2886, "perfect_crystal's_ballistic_conductance_per_fOhm_m2": 0.622, "percent_of_channels_reflected": 53.6, "program's_estimate_of_the_k_sum's_error_in_the_conductance_percent": 0.7}, "LAK": {"specific_resistance_fOhm_m2": 1.88, "conductance_per_fOhm_m2": 0.2882, "perfect_crystal's_ballistic_conductance_per_fOhm_m2": 0.628, "percent_of_channels_reflected": 54.1, "program's_estimate_of_the_k_sum's_error_in_the_conductance_percent": 0.7}}, "clean_boundary's_specific_resistance_fOhm_m2": {"r²SCAN": 1.94, "PBEsol": 1.92, "LAK": 1.91}, "added_resistance_fOhm_m2": {"r²SCAN": -0.05, "PBEsol": -0.06, "LAK": -0.03}, "added_as_percent_of_the_clean": {"r²SCAN": -3, "PBEsol": -3, "LAK": -2}, "agreement": "The change is within our margin of 3% in some of the methods.", "in_r²SCAN": {"guest's_neighbours_within_1.25_times_its_shortest_bonds_A": {"Si": [2.48, 2.51, 2.63, 3.08, 3.09], "Ti": [2.49, 2.54, 2.59, 2.61, 2.63]}, "widening_over_the_clean_boundary_A": 0.03, "grains'_slide_from_the_start_A": 0.22, "largest_change_in_a_distance_under_3.5_A_from_the_start_A": 0.31, "guest's_Bader_charge_e": -1.33}, "notes_on_the_results": {"doubts": ["In r²SCAN and PBEsol and LAK this cell or the clean one lacks the second, refined self-consistent run, so their difference is less sure."]}}], "the_boundary": {"about": "In r²SCAN, for the clean boundary in the periodic bicrystal. A bond joins unlike atoms within 3.47 Å. An atom is disturbed if its neighbours lie, as a root mean square, over a tenth of the shortest bond from their places in either grain.", "lattice_constants_A": [4.779, 8.228, 8.521], "energy_J_m2": 0.543, "excess_volume_A3_per_A2": -0.03, "repeat's_area_A2": 36.6, "the_boundary's_plane_is": "no mirror or glide plane", "disturbed_atoms_per_nm2": 32.8, "net_bonds_missing_per_nm2": 2.7, "shortest_distances_A": {"bicrystal": {"Si–Si": 2.42, "Si–Ti": 2.49, "Ti–Ti": 3.11}, "bulk": {"Si–Si": 2.52, "Si–Ti": 2.55, "Ti–Ti": 3.19}}}, "structure_at_2.74_guests_per_nm2": {"guest's_place_among_the_atoms_between_counted_from_0": 32, "repeat_in_the_plane_A": [[4.885, 0.0, 0.0], [1.3787, 7.4844, 0.0]], "lower_crystal": {"fills_the_heights_below_A": 2.972, "vectors_A": [[-4.885, 0.0, 0.0], [-1.3787, -7.4844, 0.0], [-2.5475, -3.482, 2.2912]], "atoms_A": [["Ti", 2.499, 3.42, 12.423], ["Ti", 3.772, 4.03, 9.559], ["Si", 5.046, 3.906, 5.578], ["Si", 5.046, 5.376, 7.812], ["Si", 3.772, 2.504, 7.24], ["Si", 3.772, 5.557, 11.879]]}, "atoms_between_A": [["Si", 3.878, 4.856, 3.236], ["Ti", 5.047, 2.382, 3.261], ["Si", 2.707, 7.388, 3.292], ["Si", 1.433, 5.993, 4.953], ["Ti", 2.603, 3.512, 4.984], ["Si", 3.772, 1.036, 5.011], ["Si", 1.329, 1.373, 5.521], ["Ti", 3.873, 6.38, 5.547], ["Si", 5.047, 3.905, 5.577], ["Si", 3.772, 2.501, 7.229], ["Ti", 0.058, 0.027, 7.274], ["Si", 2.599, 5.041, 7.3], ["Si", 5.039, 5.383, 7.816], ["Ti", 1.326, 2.901, 7.847], ["Si", 2.499, 0.413, 7.868], ["Ti", 3.757, 4.027, 9.533], ["Si", 2.601, 6.504, 9.532], ["Si", 4.926, 1.544, 9.564], ["Si", 2.484, 1.91, 10.081], ["Si", 1.32, 4.414, 10.144], ["Ti", 5.038, 6.898, 10.222], ["Si", 4.899, 3.11, 11.799], ["Ti", 1.314, 0.544, 11.847], ["Si", 3.718, 5.552, 11.989], ["Si", 3.772, 1.062, 12.318], ["Si", 1.308, 5.798, 12.36], ["Ti", 2.424, 3.392, 12.451], ["Si", 0.812, 1.907, 14.077], ["Ti", 4.783, 4.424, 14.18], ["Si", 3.481, 6.851, 14.186], ["Si", 5.88, 6.661, 14.732], ["Ti", 3.307, 1.542, 14.799], ["P", 2.331, 3.888, 14.891], ["Si", 3.558, 5.424, 16.406], ["Ti", 0.993, 0.384, 16.427], ["Si", 4.691, 2.811, 16.571], ["Ti", 1.108, 4.98, 16.953], ["Si", 2.237, 2.532, 17.004], ["Si", 4.814, 7.478, 17.09], ["Si", 4.696, 1.374, 18.747], ["Ti", 3.523, 3.838, 18.751], ["Si", 2.338, 6.309, 18.777], ["Si", 4.786, 5.978, 19.284], ["Ti", 2.251, 0.961, 19.327], ["Si", 1.083, 3.46, 19.353], ["Si", 2.354, 4.851, 21.004], ["Ti", 6.066, 7.323, 21.03], ["Si", 3.518, 2.317, 21.072], ["Si", 1.075, 1.977, 21.579], ["Ti", 4.794, 4.453, 21.601], ["Si", 3.625, 6.929, 21.64], ["Si", 3.517, 0.841, 23.298], ["Ti", 2.351, 3.324, 23.329], ["Si", 1.182, 5.798, 23.35]], "upper_crystal": {"fills_the_heights_above_A": 23.614, "vectors_A": [[4.885, 0.0, 0.0], [1.3787, 7.4844, 0.0], [2.5475, 3.482, 2.2912]], "atoms_A": [["Ti", 3.624, 3.931, 26.192], ["Ti", 2.35, 3.32, 23.328], ["Si", 1.077, 3.445, 19.347], ["Si", 1.077, 1.975, 21.581], ["Si", 2.35, 4.847, 21.008], ["Si", 2.35, 1.794, 25.648]]}}, "run_times": ["r²SCAN relaxation between two leads, in our DFT code (90 atoms): 16 s on one H200.", "r²SCAN relaxation of a bicrystal and its third vector, in our DFT code, 2 runs (144 atoms): 120 to 300 s each on 32 vCPUs (AMD EPYC, Intel Xeon).", "r²SCAN relaxation between two leads, in our DFT code, 2 runs (90 to 180 atoms): 79 to 280 s each on 32 vCPUs (AMD EPYC, Intel Xeon).", "r²SCAN transmission in our DFT code, 3 runs (132 to 264 atoms): 889 to 2,190 s each on 32 vCPUs (AMD EPYC, AMD EPYC 9755).", "PBEsol transmission in our DFT code, 3 runs (132 to 264 atoms): 740 to 1,997 s each on 32 vCPUs (AMD EPYC, Intel Xeon).", "LAK transmission in our DFT code, 3 runs (132 to 264 atoms): 2,499 to 4,090 s each on 32 vCPUs (AMD EPYC, AMD EPYC 9755, Intel Xeon).", "r²SCAN relaxation of a bicrystal and its third vector, in our DFT code, 2 runs (72 atoms): 118 to 168 s each on 16 vCPUs (AMD EPYC 9755, Intel Xeon Platinum 8375C)."]}